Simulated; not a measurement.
{"property": "formation energy and charge levels of a defect in a 2D semiconductor or insulator", "host": "monolayer WSe₂ (2H) under 2% biaxial compression", "formula": "WSe2", "defect": "an adatom of Cu", "symbol": "Cu_ad", "series": ["Adatoms on monolayer WSe₂ under 2% biaxial compression, with what is put in changing", "Cu_ad in monolayer WSe₂, with the biaxial strain changing"], "method": "Plane-wave PAW DFT in our DFT code, on a free-standing monolayer that repeats only in its plane, with no symmetry and no vibrations. r²SCAN+rVV10 made 75 rough relaxations in a cell of 48 sites at one k-point, from different sites, remade bonds, random moves and net spins, and from the lowest neutral shapes among 120 relaxations in a learned potential. The search had no starts from the learned potential PET-MAD. In 3,051 other cases its starts gave a neutral form over 0.1 eV (4% of a typical gap) below the other first starts' in 1.0%, and such a form of another defect in 2.4%. That test covered only neutral states. r²SCAN+rVV10 relaxed the lowest few at each charge in the main cell of 108 sites at Γ, and HSE06, which has no dispersion here, relaxed the lowest few of those, and each charge's shape at the next. r²SCAN+rVV10 also tried HSE06's lowest. rev-vdW-DF2 relaxed only r²SCAN+rVV10's lowest, or failing that HSE06's. Each of these three functionals has its own lattice, which is strained and held. Forces were brought under 0.025 eV/Å. The charges from −2 to +2 were tried. The screened hybrid is a single point on HSE06's structure. It is r²SCAN with a share of exact exchange that follows the sheet's calculated screening, from 7% at short range to 100% at long range. Spin–orbit coupling is only in the values that name it, which are single points with any moment along the normal. Each listed charge's lowest state in the main cell was tested by our DFT code's search for lower electronic states. A charged cell is corrected to a lone defect by our own form of the dielectric-slab correction (after Komsa and others, Phys. Rev. X 4, 031044), with r²SCAN+rVV10's static polarisabilities and the far atoms' potentials.", "lab_check_and_known_error": "This kind missed its lab check for levels, sites and ionisation energies, and passed it for the type of doping. The levels were measured by tunnelling in Mo and W dichalcogenides on substrates, while these sheets are free, and are themselves uncertain by 0.1 to 0.35 eV. With spin–orbit shifts added, HSE06's one-electron levels missed 21 measured depths by 0.30 eV on average (14% of the gap, against a mark of 10%), mostly by being shallower, and ordered 87% of clearly different pairs rightly. Its charge transition levels missed 12 by 0.29 eV (15%), the screened hybrid's by 0.27 (14%), and both ordered only 55% rightly. HSE06 had the measured type of doping in 24 of 26 cases, and the site, shape or spin in 10 of 14, some of them measured on thicker crystals, and two hosts' ionisation energies missed by 3% on average. Before doubtful measurements were set aside those were 25 of 29, 10 of 15 and, for three hosts, 6%. No formation energy was checked against a measurement. In r²SCAN+rVV10, and mostly in Mo and W dichalcogenides, a cell about twice as large moved formation energies and levels by 0.02 eV on average (under 1% of the mean energy or gap), though a shallow carrier's can move by 0.2. In that functional VASP repeated 49 formation energies to 0.02 eV on average (0.7% of their mean size), and 99 levels to under 0.01 eV (0.3% of the gap). In 59 cases from across this kind, a search with three times the starts found an HSE06 state that was over 0.1 eV lower (4% of a typical gap) at 10 of 195 charges, by up to 0.85 eV, though at none in a Mo or W dichalcogenide.", "definitions": "A defect counts as named while its guests stay near their sites and no other atom leaves its own by most of a bond. Other defects of the same atoms, such as swaps, weren't searched in full. Charge transition levels are thermodynamic, between the lowest shapes and spins found at each charge, and include the weakly screened energy of charging a sheet in vacuum. Of the band gaps, only the screened hybrid's and G₀W₀'s have that energy too, so a level just beyond another method's edge (a negative depth) can be inside a free sheet's gap. The screened hybrid's depths can be a few tenths of an eV too large, as its gap is mostly wider than G₀W₀'s and lacks spin–orbit coupling. A substrate or a dielectric would narrow the gap, and make donors and acceptors shallower. A carrier spreads over the cell if its mean weight on the outer half of the atoms is over 60% of that on all. A charge that is only such a carrier isn't counted, and a method that doesn't hold a charge has no value for its levels. A defect that is positive at mid-gap acts as a donor, and one that is negative as an acceptor, while a neutral one may still be a deep trap. There two charges are given where a level lies within 0.1 eV, and a neutral defect's spread carrier counts as given up. The screening length is 2π times the in-plane polarisability. One-electron levels are Kohn–Sham eigenvalues above that method's valence band, aligned by the far atoms with no charge correction. They're among the ten bands on either side of the last filled one, less those that spread over the cell. Without spin or spin–orbit coupling each holds two electrons. HSE06's solid reservoirs have r²SCAN+rVV10's cells, which are scaled to its own minimum unless they hold layers, chains or molecules. In a limit that is rich in one of the host's elements, the monolayer sets the other's, and no further compound is considered. A method in which the monolayer is unstable against its elements has no such limits. Heights count from the bent sheet, and nearest atoms are in Å from the defect's middle, with z along the normal. Moments are Hirshfeld's. A small v is a vacancy.", "notes": ["At the charge +2, r²SCAN+rVV10 didn't hold a further hole at the defect.", "At the charge -2, r²SCAN+rVV10 didn't hold a further electron at the defect.", "In HSE06 the charge -1 is stable over less than 0.15 eV, which is within the method's error."], "host_values": {"lattice_constants_Å": {"HSE06": [3.221], "r²SCAN+rVV10": [3.233], "rev-vdW-DF2": [3.238]}, "bonds_in_HSE06_Å": {"W–Se": [2.51]}, "band_gap_eV": {"HSE06": 2.15, "screened hybrid": 2.67, "r²SCAN+rVV10": 1.77, "rev-vdW-DF2": 1.55, "r²SCAN+rVV10 with spin–orbit coupling": 1.42}, "valence_band_from_the_vacuum_eV": {"HSE06": -5.4, "screened hybrid": -5.7, "r²SCAN+rVV10": -5.26, "rev-vdW-DF2": -5.24, "r²SCAN+rVV10 with spin–orbit coupling": -5.03}, "static_screening_length_in_r²SCAN+rVV10_Å": 43.5, "formation_energy_eV_per_formula_unit": {"HSE06": -1.9, "r²SCAN+rVV10": -1.58, "rev-vdW-DF2": -1.44}}, "formation_energy_when_neutral_eV": {"from fcc Cu": {"HSE06": 2.54, "r²SCAN+rVV10": 2.87, "rev-vdW-DF2": 2.62}}, "energy_released_as_the_free_neutral_atom_joins_the_sheet_eV": {"HSE06": 0.54, "r²SCAN+rVV10": 1.27, "rev-vdW-DF2": 0.97}, "charge_with_the_Fermi_level_at_mid_gap": {"HSE06": "+1 or 0", "screened hybrid": "+1 or 0", "r²SCAN+rVV10": "+1 or 0", "rev-vdW-DF2": "0"}, "charges_stable_within_the_gap": {"HSE06": [1, 0, -1], "screened hybrid": [1, 0, -1]}, "charge_transition_levels": [{"transition": "(+1/0)", "from_the_vacuum_eV": {"HSE06": -4.32, "screened hybrid": -4.39, "r²SCAN+rVV10": -4.45, "rev-vdW-DF2": -4.66, "r²SCAN+rVV10 with spin–orbit coupling": -4.45}, "above_the_valence_band_eV": {"HSE06": 1.08, "screened hybrid": 1.31, "r²SCAN+rVV10": 0.82, "rev-vdW-DF2": 0.58, "r²SCAN+rVV10 with spin–orbit coupling": 0.58}, "below_the_conduction_band_eV": {"HSE06": 1.07, "screened hybrid": 1.36, "r²SCAN+rVV10": 0.95, "rev-vdW-DF2": 0.97, "r²SCAN+rVV10 with spin–orbit coupling": 0.84}}, {"transition": "(0/-1)", "from_the_vacuum_eV": {"HSE06": -3.36, "screened hybrid": -3.37, "r²SCAN+rVV10": -3.43, "rev-vdW-DF2": -3.76, "r²SCAN+rVV10 with spin–orbit coupling": -3.44}, "above_the_valence_band_eV": {"HSE06": 2.05, "screened hybrid": 2.33, "r²SCAN+rVV10": 1.83, "rev-vdW-DF2": 1.48, "r²SCAN+rVV10 with spin–orbit coupling": 1.58}, "below_the_conduction_band_eV": {"HSE06": 0.1, "screened hybrid": 0.33, "r²SCAN+rVV10": -0.07, "rev-vdW-DF2": 0.07, "r²SCAN+rVV10 with spin–orbit coupling": -0.16}}], "agreement_of_the_methods": "HSE06, r²SCAN+rVV10 and rev-vdW-DF2 agree on the sign of the formation energy from the elements, and span 0.33 eV, or 11% of the largest. HSE06, screened hybrid, r²SCAN+rVV10 and rev-vdW-DF2 agree on its charge at mid-gap, though a level lies close to there. From the vacuum, the 4 functionals' (+1/0) levels span 0.34 eV, or 16% of HSE06's gap. From the vacuum, the 4 functionals' (0/-1) levels span 0.40 eV, or 19% of HSE06's gap.", "states": [{"charge": 1, "method": "HSE06", "net_spin_μB": 0, "structure": "One Cu lies 1.32 Å beyond the sheet's outer plane of atoms, in line with a site of W along the normal, with 3 Se at 2.36 Å and 1 W at 2.97 Å.", "Bader_charges_e": ["Cu +0.50"], "one_electron_levels_in_the_gap_eV": {"HSE06": ["1.63: empty, 36% on W, 32% on Cu, 31% on Se"], "r²SCAN+rVV10 with spin–orbit coupling": ["1.02 (×2): empty"]}, "charge_correction_eV": 0.85, "nearest_atoms": ["Cu 0.00 0.00 3.05", "Se 0.00 1.96 1.74", "Se 1.70 -0.98 1.74", "Se -1.70 -0.98 1.74", "W 0.00 0.00 0.09"]}, {"charge": 0, "method": "HSE06", "net_spin_μB": 1, "structure": "One Cu lies 1.65 Å beyond the sheet's outer plane of atoms, in line with a site of W along the normal, with 3 Se at 2.49 Å and 1 W at 3.31 Å.", "largest_moments_μB": ["Cu 0.40", "W 0.11"], "Bader_charges_e": ["Cu +0.22"], "one_electron_levels_in_the_gap_eV": {"HSE06": ["1.28: up, filled, 40% on Cu, 31% on W, 29% on Se", "1.90: down, empty, 41% on W, 39% on Se, 20% on Cu"], "r²SCAN+rVV10 with spin–orbit coupling": ["0.90: filled", "1.32: empty"]}, "nearest_atoms": ["Cu 0.00 0.00 3.36", "Se 0.00 1.89 1.73", "Se 1.64 -0.95 1.73", "Se -1.64 -0.95 1.73", "W 0.00 0.00 0.05"], "next_states_found": [{"higher_by_eV": {"HSE06": 0.02}, "net_spin_μB": 1, "structure": "One Cu lies 1.82 Å beyond the sheet's outer plane of atoms, in a hollow, with 3 Se at 2.59 Å."}]}, {"charge": -1, "method": "HSE06", "net_spin_μB": 0, "structure": "One Cu lies 1.89 Å beyond the sheet's outer plane of atoms, in a hollow, with 3 Se at 2.61 Å.", "Bader_charges_e": ["Cu +0.01"], "one_electron_levels_in_the_gap_eV": {"HSE06": ["1.50: filled, 36% on W, 33% on Se, 31% on Cu"], "r²SCAN+rVV10 with spin–orbit coupling": ["1.02 (×2): filled"]}, "charge_correction_eV": 0.81, "nearest_atoms": ["Cu 0.00 0.00 3.61", "Se 1.60 0.92 1.77", "Se 0.00 -1.85 1.77", "Se -1.60 0.92 1.77", "W 1.59 -0.92 0.06", "W 0.00 1.84 0.06", "W -1.59 -0.92 0.06"], "next_states_found": [{"higher_by_eV": {"HSE06": 0.07}, "net_spin_μB": 0, "structure": "One Cu lies 1.83 Å beyond the sheet's outer plane of atoms, in line with a site of W along the normal, with 3 Se at 2.57 Å and 1 W at 3.50 Å."}]}], "lowest_neutral_shapes_of_the_search": [{"method": "r²SCAN+rVV10, roughly, in the small cell", "above_the_lowest_eV": 0.0, "net_spin_μB": 1, "structure": "One Cu lies 1.39 Å beyond the sheet's outer plane of atoms, in line with a site of W along the normal, with 3 Se at 2.37 Å and 1 W at 3.05 Å."}, {"method": "r²SCAN+rVV10, roughly, in the small cell", "above_the_lowest_eV": 0.11, "net_spin_μB": 1, "structure": "One Cu lies 1.63 Å beyond the sheet's outer plane of atoms, in a hollow, with 3 Se at 2.47 Å."}], "run_times": ["r²SCAN+rVV10 single point in our DFT code (48 atoms): 22 s on 4 vCPUs (AMD EPYC).", "r²SCAN+rVV10 rough relaxations of the search, up to eight in turn, in our DFT code, 14 runs (49 atoms): 216 to 8,293 s each on 4 vCPUs (AMD EPYC 9755).", "relaxations with a learned potential, and not DFT (49 atoms): 4 s on one shared H100.", "r²SCAN+rVV10 single point in our DFT code, 5 runs (108 to 109 atoms): 87 to 161 s each on 16 vCPUs (AMD EPYC 9755, Intel Xeon, Intel Xeon 6975P-C).", "r²SCAN+rVV10 relaxation in our DFT code, 9 runs (109 atoms): 118 to 381 s each on 16 vCPUs (AMD EPYC 9755).", "HSE06 single point in our DFT code (108 atoms): 206 s on 16 vCPUs (Intel Xeon).", "HSE06 relaxation in our DFT code, 8 runs (109 atoms): 14 to 23 s each on one H100.", "HSE06 search for a lower electronic state in our DFT code, 5 runs (109 atoms): 41 to 61 s each on one H100.", "r²SCAN+rVV10 search for a lower electronic state in our DFT code, 4 runs (109 atoms): 566 to 1,127 s each on 16 vCPUs (AMD EPYC 9755).", "screened hybrid single point in our DFT code (108 atoms): 26 s on one H100.", "screened hybrid single point with a search for a lower electronic state in our DFT code, 3 runs (109 atoms): 46 to 99 s each on one H100.", "rev-vdW-DF2 single point in our DFT code (108 atoms): 39 s on 16 vCPUs (Intel Xeon).", "rev-vdW-DF2 relaxation with a search for a lower electronic state in our DFT code, 3 runs (109 atoms): 159 to 336 s each on 16 vCPUs (AMD EPYC 9755).", "r²SCAN+rVV10 spin–orbit single point in our DFT code (108 atoms): 21 s on one H100.", "r²SCAN+rVV10 spin–orbit single point with a search for a lower electronic state in our DFT code, 3 runs (109 atoms): 31 to 39 s each on one H100."]}